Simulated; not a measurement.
{"formula": "BaRu2O6", "space_group": "P-31m", "property": "infrared spectrum", "method": {"name": "PBEsol+U (U = 3.5 eV on Ru), from the harmonic vibrations at Γ and the Born charges", "program": "dft", "known_error": "In our tests of r²SCAN on 200 measured infrared and Raman lines of 41 crystals, half of the frequencies were within 1.6% and nine in ten within 7%, soft ones worst, but no intensity was compared with a measurement; none of those tests was in PBEsol+U."}, "notes": ["By symmetry, the optical modes are 2A1g + 4Eg, seen in Raman spectra alone; 3A2u + 4Eu, seen in infrared spectra alone; and A1u + 2A2g, seen in neither.", "The magnetic order has less symmetry than the atoms, and the modes are averaged over its domains, so any splitting that it causes is left out.", "The lines are at their harmonic, transverse frequencies. Stability away from Γ wasn't calculated. Only some are described one by one, mostly the strongest. Intensities are areas, averaged over directions and for a mole of the formula as it's written. A relative one has the largest as 100, and is null where symmetry forbids the line. Brackets give the direction of the field that is absorbed. Only the main shares of the kinetic energy are given. A line with no motion named may still stretch bonds.", "The remaining notes are on the crystal's structure and ground state.", "r²SCAN can choose the wrong magnetic order, or give one to a crystal that really has none."], "caution": "The crystal's structure or ground state is in some doubt; see the notes after the results.", "values": {"infrared_active_lines": 7, "strongest_line_cm-1": 481, "its_intensity_km_per_mol": 8854, "total_intensity_km_per_mol": 11363, "highest_polar_longitudinal_frequency_cm-1": 648, "lines": [{"frequency_cm-1": 92, "symmetry": "Eu (⊥ c)", "relative_intensity": 2, "raman_active": false, "kinetic_energy": "Ba 68%, Ru 21%"}, {"frequency_cm-1": 300, "symmetry": "Eu (⊥ c)", "relative_intensity": 7, "raman_active": false, "kinetic_energy": "O 88%"}, {"frequency_cm-1": 481, "symmetry": "Eu (⊥ c)", "relative_intensity": 100, "raman_active": false, "kinetic_energy": "O 79%, Ru 21%", "motion": "stretches Ru–O"}, {"frequency_cm-1": 495, "symmetry": "Eu (⊥ c)", "relative_intensity": 5, "raman_active": false, "kinetic_energy": "O 100%", "motion": "stretches Ru–O"}, {"frequency_cm-1": 539, "symmetry": "A2u (∥ c)", "relative_intensity": 12, "raman_active": false, "kinetic_energy": "O 71%, Ru 29%", "motion": "stretches Ru–O"}, {"frequency_cm-1": 647, "symmetry": "A1u", "relative_intensity": null, "raman_active": false, "kinetic_energy": "O 100%", "motion": "stretches Ru–O"}], "all_absorbing_lines_cm-1": [92, 102, 232, 300, 481, 495, 539], "their_relative_intensities": [2, 2, 0, 7, 100, 5, 12]}, "structure": {"cell": {"a": 5.248, "c": 5.636}, "sites": [["Ba", "1a", 0, 0, 0], ["Ru", "2d", "1/3", "2/3", 0.5], ["O", "6k", 0.385, 0, 0.3123]], "relaxed_in": "r²SCAN", "starting_structure": "a calculated one from the Open Quantum Materials Database"}, "ground_state": {"method": "r²SCAN", "program": "dft", "energy_above_hull_meV_per_atom": 0, "magnetic_order": "antiferromagnetic"}, "notes_on_the_results": {"notes": ["Perturbation theory here doesn't take r²SCAN with spin, so the crystal was relaxed again in PBEsol+U, with a U of 3.5 eV on Ru. These results are for that crystal, and the structure that is given is the one from which it began. The new cell is 1.6% smaller, and its gap on the k-mesh is 1.16 eV.", "The Born charges, as means over directions and each element's atoms, are 3.10 for Ba, 5.76 for Ru and −2.43 for O.", "The remaining notes are on the crystal's structure and ground state.", "Without a U, the gap in r²SCAN of a compound with moments on an open d shell can be several times too narrow.", "The ground state leaves out spin–orbit coupling, which is strong on Ru, and can change or remove the moments, and with them the order and any gap."]}, "run_times": {"this_property": ["PBEsol+U single point (9 atoms, 60 k-points, spin-polarised): 22 s on 4 vCPUs (Intel Xeon).", "PBEsol+U relaxation (9 atoms, 60 k-points, spin-polarised, 7 steps): 64 s on 4 vCPUs (AMD EPYC).", "PBEsol+U relaxation (9 atoms, 300 k-points, spin-polarised, 2 steps): 39 s on 16 vCPUs (AMD EPYC).", "PBEsol+U single point with band energies, 2 runs (9 atoms, 300 k-points, spin-polarised): 12 s (bands at 68 k-points) and 19 s (bands at 151 k-points) on 16 vCPUs (AMD EPYC).", "PBEsol+U single point with band energies (9 atoms, 300 k-points, bands at 32 k-points, spin-polarised): 40 s on 4 vCPUs (AMD EPYC).", "PBEsol+U DFPT Γ-point phonons, permittivity and Born charges with their ground state (9 atoms, 180 k-points, 360-point k-mesh for the field's response in a reduced basis, spin-polarised): 3.5 min on 16 vCPUs (AMD EPYC).", "Together these used 84 vCPU-minutes."]}}